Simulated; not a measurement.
{"formula": "Rb3Sr2US6", "space_group": "C2/m", "property": "effective masses", "method": {"name": "r²SCAN+rVV10 without spin–orbit coupling or phonons, as the bare bands' conductivity masses, averaged over each edge's carriers at 300 K", "program": "The DFT code and BoltzTraP2 26.3.1"}, "notes": ["A carrier's mass is the harmonic mean over directions.", "The distance to the next band is the least at one k-point, among the states within 0.1 eV of the edge.", "A density-of-states mass is that of one band with both spins which would hold as many carriers.", "The moments are held in their order, which a real crystal may have lost at 300 K. Another order, even of nearly the same energy, can halve or double a heavy mass.", "Values are capped at 50 mₑ. A heavier mass is only rough, and the interpolation's noise can make it far too light.", "In reality an actinide's 5f bands are much changed by spin–orbit coupling and by correlation, which are left out, so the figures for any edge that is made of them are only a rough guide.", "Coordinates of k are in the reciprocal axes of the conventional cell.", "The remaining notes are on the crystal's structure and ground state.", "A partly filled 5f shell has several states in r²SCAN, and a calculation can end in one that is up to 0.1 eV per atom above the lowest, with another gap and another ranking of the magnetic orders.", "The ground state's moments on uranium are the spins alone, without the orbital moments that spin–orbit coupling brings. The real moments on uranium, and their order, may be quite different, or they may vanish.", "r²SCAN puts the filled 5f levels of uranium too high and the empty ones too low, so the real gap may be much wider than r²SCAN's.", "With spin–orbit coupling a gap in r²SCAN+rVV10 is usually too narrow, so it needn't be nearer the real one than the gap without.", "r²SCAN+rVV10 can choose the wrong magnetic order, or give one to a crystal that really has none."], "caution": "Some of these results are doubtful; see the notes after them.", "values": {"electron_mass_mₑ": 6.7, "electron_masses_by_direction_mₑ": {"at 14° from [10−1]": 6.1, "along b": 6.8, "at 10° from [101]": 7.3}, "electron_density_of_states_mass_mₑ": 5.6, "effective_density_of_conduction_states_at_300_K_per_cm3": 3.3e+20, "conduction_bottom_at": "zone-boundary point k = (0, 0, 0.5)", "distance_to_the_next_conduction_band_of_its_spin_eV": 0.01, "distance_to_the_conduction_bottom_of_the_other_spin_eV": 0.44, "hole_mass_mₑ": "over 50", "hole_masses_by_direction_mₑ": {"at 3° from a": "over 50", "along b": "over 50", "at 3° from the normal to the ab plane": "over 50"}, "hole_density_of_states_mass_mₑ": 21, "effective_density_of_valence_states_at_300_K_per_cm3": 2.4e+21, "valence_top_at": "Γ", "distance_to_the_next_valence_band_of_its_spin_eV": 0.56, "distance_to_the_valence_top_of_the_other_spin_eV": 0.62}, "structure": {"cell": {"a": 7.342, "b": 12.692, "c": 7.947, "beta": 107.93}, "sites": [["Rb", "2a", 0, 0, 0], ["Rb", "4g", 0, 0.326, 0], ["Sr", "4h", 0, 0.166, 0.5], ["U", "2d", 0, 0.5, 0.5], ["S", "4i", 0.2692, 0, 0.7002], ["S", "8j", 0.2157, 0.3502, 0.698]], "relaxed_in": "r²SCAN+rVV10", "starting_structure": "a calculated one from the Alexandria database"}, "ground_state": {"method": "r²SCAN+rVV10", "program": "dft", "energy_above_hull_meV_per_atom": 0, "magnetic_order": "ferromagnetic", "kind_of_order_is_decided_in_this_method": false}, "notes_on_the_results": {"notes": ["The valence band comes within 0.02 eV of its top at the zone-boundary point k = (0, 0, 0.5) too.", "Holes, whose edge lies at Γ: 3000 mₑ at 3° from a, 3200 along b and 6600 at 3° from the normal to the ab plane, with a harmonic mean of 3800. Their band comes within 0.02 eV of that edge at the zone-boundary point k = (0, 0, 0.5), where the gap counts as direct. Their density-of-states mass, that of one band with both spins which would hold as many carriers as all their valleys do, is 21.1 mₑ. At the edge's own wavevector, the next band of its spin lies 0.85 eV lower. Among the states within 0.1 eV of the edge, that vertical distance falls to about 0.56 eV. The other spin's edge lies about 0.62 eV lower.", "HSE06 puts the valence top at zone-boundary point k = (0, 1, 0.5), so the holes' masses may differ from these.", "The gap of these bands, 1.45 eV, is well under HSE06's, 2.82, so their edges may be other states than the real ones, or have other shapes.", "The remaining notes are on the crystal's structure and ground state.", "The magnetic order is undecided, since the lowest states are too close to rank with confidence. The spins lie 7.3 Å or more apart and hardly couple, so they would be paramagnetic at all but the lowest temperatures."], "on_the_method": {"known_error": "We have no test on magnets or on bands as narrow as its electrons' and holes', whose masses depend strongly on the functional, and whose real carriers often hop as small polarons."}}, "run_times": {"this_property": ["r²SCAN+rVV10 single point with band energies, 5 runs (12 atoms, 144 k-points, spin-polarised): from 20 s (bands at 53 k-points) to 46 s (bands at 320 k-points) on 16 vCPUs (AMD EPYC), summing to 3.0 min.", "BoltzTraP2, band interpolation and Boltzmann transport (12 atoms, 8 bands, 395 irreducible k-points): 7 s on 4 vCPUs (AMD EPYC).", "Together these used 48 vCPU-minutes."]}}